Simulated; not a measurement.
{"formula": "LiFeO2", "space_group": "I4_1/amd", "property": "relaxed structure and formation energy", "method": {"name": "r²SCAN+U (U = 2.5 eV on Fe)", "program": "dft", "known_error": "On oxides and halides with a U in our tests, it missed measured formation enthalpies by 0.03 eV per atom and volumes by 1% on average. Its competing phases and elements may have used any of our builds. Put on one zero, their energies agreed within 0.13 meV per atom in nine of ten, but about one magnetic run in fifty ended in another state."}, "notes": ["A learned potential took the relaxation's first steps, and DFT finished it. No distortion of lower symmetry was looked for, except any that an order of spins or orbitals brings, so the crystal may be unstable against one.", "The hull is built from a list of measured and predicted phases of these elements, in the same method. Most of those were relaxed by a learned potential and then loosely by DFT, which in a few left the potential's cell as it was.", "The energies of the metals with a U, and of O₂, F₂ and Cl₂, each have a shift that is fitted to measured formation enthalpies.", "The formation energy is relative to bcc Li, Fe's fitted energy and O₂'s fitted energy.", "Its gap is called direct or indirect in the zone of the magnetic cell, which is twice as large as the crystal's primitive cell and folds its bands.", "In our tests on oxides, the gap in r²SCAN with a U missed measured ones by 0.5 eV on average, and was about as often too wide as too narrow.", "r²SCAN+U can choose the wrong magnetic order, or give one to a crystal that really has none."], "structure": {"origin_choice": 2, "cell": {"a": 4.05, "c": 8.733}, "sites": [["Li", "4a", 0, 0.75, 0.125], ["Fe", "4b", 0, 0.25, 0.375], ["O", "8e", 0, 0.25, 0.1433]], "relaxed_in": "r²SCAN+U (U = 2.5 eV on Fe)", "before_relaxation": {"source": "a calculated one from the Materials Project", "space_group": "I4_1/amd", "origin_choice": 2, "cell": {"a": 4.122, "c": 8.754}, "sites": [["Li", "4a", 0, 0.75, 0.125], ["Fe", "4b", 0, 0.25, 0.375], ["O", "8e", 0, 0.25, 0.1425]]}}, "values": {"formation_energy_eV_per_atom": -1.949, "energy_above_hull_meV_per_atom": 0, "band_gap_eV": 2.51, "gap_is_direct": false, "least_direct_gap_eV": 2.59, "density_g_per_cm3": 4.4, "volume_Å3_per_atom": 8.95, "magnetic_order": "antiferromagnetic", "kind_of_order_is_decided_in_this_method": true, "net_moment_μB_per_formula_unit": 0.0, "dimensions_of_bonding": 3, "is_polar": false, "nearest_neighbours_Å": {"Fe–O": 2.02, "Li–O": 2.03}, "neighbours": {"Li": "6 O (4 at 2.03 and 2 at 2.34 Å) [LiO₆ octahedron, uneven bonds, angles 85 to 95°]", "Fe": "6 O (2 at 2.02 and 4 at 2.03 Å) [FeO₆ octahedron, angles 85 to 95°]", "O": "3 Fe (1 at 2.02 and 2 at 2.03 Å) and 3 Li (2 at 2.03 and 1 at 2.34 Å)"}, "shortest_distances_of_other_pairs_Å": {"Li–Fe": 2.86, "Li–Li": 2.98, "Fe–Fe": 2.98}, "lowest_mixture_of_other_formulas": [{"formula": "Li4Fe2O5", "space_group": "Cmmm", "share_of_atoms": 0.611, "formation_energy_eV_per_atom": -1.952, "structure_is_from": "OQMD"}, {"formula": "LiFe5O8", "space_group": "P4_332", "share_of_atoms": 0.389, "formation_energy_eV_per_atom": -1.789, "structure_is_from": "the Materials Project"}], "energy_above_that_mixture_meV_per_atom": -60}, "measured": ["The measured magnetic order is antiferromagnetic, from the magnetic susceptibility (Anderson et al., Journal of Physics and Chemistry of Solids, 1965).", "The measured Néel temperature is 295 K, from the magnetic susceptibility (Anderson et al., Journal of Physics and Chemistry of Solids, 1965).", "The measured temperature of disordering is 960 K, with Li and Fe exchanging sites, by differential thermal analysis, on a polycrystal (Panagopoulos et al., Journal of Materials Research, 2024).", "A real order can be non-collinear, or repeat over a longer distance than any of the few arrangements that are calculated.", "Measured on LiFeO2 (cubic, Fm-3m): density 4.368 g/cm³ (single crystal).", "Measured on LiFeO2 (alloy, Fm-3m): formation enthalpy -750.7 kJ/mol (solution calorimetry)."], "notes_on_the_results": {"notes": ["Through its 6 O, Li shares edges with 4 Li and 8 Fe, and corners with 4 Li (Li–O–Li 171°) and 2 Fe. Through its 6 O, Fe shares edges with 8 Li and 4 Fe, and corners with 2 Li and 4 Fe (Fe–O–Fe 171°).", "Another structure of this formula, one from our own calculations in space group Pna2_1, lies 12 meV per atom above the crystal.", "The relaxed crystal is itself among the listed phases, one from the Materials Project, and the Materials Project or the COD lists a sample in its space group.", "Occupations of the d shells' natural orbitals, out of 1 for each spin, with U = 2.5 eV on Fe: Fe, majority 1.00 × 3, 0.99 × 2 and minority 0.28 × 2, 0.10, 0.09 × 2."]}, "run_times": {"relaxation_and_ground_state": ["r²SCAN+U single point, 8 runs: from 4 s (8 atoms, 245 k-points, light settings) to 10 s (16 atoms, 128 k-points, spin-polarised, light settings) on 4 vCPUs (AMD EPYC), summing to 53 s.", "r²SCAN+U single point, 4 runs (16 atoms, spin-polarised): from 5 s (128 k-points, light settings) to 14 s (280 k-points) on 16 vCPUs (AMD EPYC), summing to 30 s.", "r²SCAN+U relaxation (8 atoms, 245 k-points, spin-polarised, 5 steps): 10 s on 4 vCPUs (AMD EPYC).", "r²SCAN+U relaxation (16 atoms, 60 k-points, spin-polarised, 6 steps): 8 s on 16 vCPUs (AMD EPYC).", "r²SCAN+U single point with band energies, 4 runs (16 atoms, 280 k-points, spin-polarised): from 8 s (bands at 17 k-points) to 16 s (bands at 121 k-points) on 16 vCPUs (AMD EPYC), summing to 43 s.", "Together these used 26 vCPU-minutes."]}}